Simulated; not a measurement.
{"formula": "AcVAsO6", "space_group": "P312", "property": "Bader charges", "method": {"name": "r²SCAN+U (U = 1 eV on V), with Bader's analysis of the density", "program": "our DFT code", "known_error": "In our tests on over 100 crystals, our DFT code's and VASP's mean charges of an element differed by 0.01 e in the median, and by about 0.3 e at most, in perchlorates, where our DFT code's match a calculation with all the electrons."}, "notes": ["A Bader charge is not an oxidation state: in a salt it's usually smaller, and in an alloy it also counts how the atoms share the space.", "Our own script averages the atoms' charges, and gives any maximum of the density on a bond between two like atoms of a non-metal or metalloid to those atoms.", "The values leave out spin–orbit coupling.", "The remaining notes are on the crystal's structure and ground state.", "r²SCAN+U can choose the wrong magnetic order, or give one to a crystal that really has none.", "A U can give moments to a compound with one d electron that really has none, as it does the metal SrVO₃, and VO₂, whose ions really pair."], "structure": {"cell": {"a": 5.042, "c": 5.326}, "sites": [["Ac", "1a", 0, 0, 0], ["V", "1d", "1/3", "2/3", 0.5], ["As", "1f", "2/3", "1/3", 0.5], ["O", "6l", 0.398, 0.0133, 0.3012]], "relaxed_in": "r²SCAN+U (U = 1 eV on V)", "starting_structure": "a calculated one from the Alexandria database"}, "values": {"mean_charges_e": {"Ac": 2.44, "V": 2.22, "As": 2.87, "O": -1.25}, "mean_basin_volumes_Å3": {"Ac": 22.3, "V": 6.9, "As": 5.9, "O": 13.7}}, "ground_state": {"method": "r²SCAN+U", "program": "our DFT code", "energy_above_hull_meV_per_atom": 66, "magnetic_order": "antiferromagnetic"}, "run_times": {"this_property": ["Our DFT code, r²SCAN+U single point with Bader charges (18 atoms, 256 k-points, spin-polarised): 78 s on 16 vCPUs (Intel Xeon)."]}}